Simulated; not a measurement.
{"formula": "TiGe2O6", "space_group": "C2/c", "property": "Seebeck coefficient against doping and temperature", "of": {"carriers": "electrons"}, "method": {"name": "Boltzmann equation at a constant relaxation time, on r²SCAN's bands with spin–orbit coupling", "program": "The DFT code and BoltzTraP2 26.3.1", "known_error": "In our only tests with gaps over 1 eV in r²SCAN, on three oxides and TiCoSb, whose gaps reach 2.2 eV, it fell short of all 14 measured coefficients, typically by a third."}, "notes": ["BoltzTraP2 interpolated the bands from 141 k-points that symmetry leaves distinct, and misses further points near the edges by about 2 meV.", "Each mass is that of one parabolic band with as many electrons and the same conductivity or Seebeck coefficient.", "The values without an axis are for grains of all orientations side by side. In so low a symmetry the axes are the conductivity's principal ones, which are found anew at each doping and temperature.", "While one sign of carrier conducts, the coefficient depends on how the relaxation time changes with energy, and not on its length. The second set of values has scattering in proportion to the density of states, which in doped crystals missed measurements by more, nearly always falling short, and sometimes had the wrong sign.", "Doping only moves the Fermi level in the static crystal's bands, which is crude at 10²¹ per cm³. Phonon drag and polarons are left out, and whether the crystal can be so doped or so heated isn't calculated.", "The remaining notes are on the crystal's structure and ground state.", "In a wide-gap oxide of Ti, V, Nb, Ta, Mo or W, the gap in r²SCAN is typically 0 to 15% below the measured edge of absorption, by our tests."], "caution": "Some of these results are doubtful; see the notes after them.", "structure": {"cell": {"a": 9.969, "b": 8.89, "c": 5.554, "beta": 109.84}, "sites": [["Ti", "4e", 0, 0.1019, 0.25], ["Ge", "8f", 0.2049, 0.4139, 0.2572], ["O", "8f", 0.1075, 0.0681, 0.6251], ["O", "8f", 0.1346, 0.5232, 0.4444], ["O", "8f", 0.1418, 0.23, 0.2448]], "relaxed_in": "r²SCAN", "starting_structure": "a calculated one from the Materials Project"}, "values": {"net_doping_per_cm3": [1e+18, 1e+19, 1e+20, 1e+21], "seebeck_coefficient_microvolt_per_K": {"300 K": [-658, -461, -268, -114], "600 K": [-782, -584, -387, -201], "900 K": [-837, -639, -441, -247]}, "seebeck_coefficient_with_scattering_by_density_of_states_microvolt_per_K": {"300 K": [-583, -385, -192, -23], "600 K": [-700, -501, -304, -116], "900 K": [-766, -567, -369, -176]}, "seebeck_coefficient_by_axis_microvolt_per_K": {"best conducting": {"300 K": [-646, -449, -282, -139], "600 K": [-807, -608, -412, -226], "900 K": [-856, -657, -459, -264]}, "second": {"300 K": [-671, -473, -255, -99], "600 K": [-769, -571, -374, -190], "900 K": [-830, -631, -434, -240]}, "third": {"300 K": [-658, -460, -266, -99], "600 K": [-762, -563, -366, -176], "900 K": [-814, -616, -418, -223]}}, "conductivity_over_relaxation_time_1e18_per_ohm_m_s": {"300 K": [0.0087, 0.086, 0.82, 5.4], "600 K": [0.004, 0.04, 0.39, 3.3], "900 K": [0.0025, 0.025, 0.25, 2.3]}, "conductivity_over_relaxation_time_by_axis_1e18_per_ohm_m_s": {"best conducting": {"300 K": [0.009, 0.089, 0.84, 6.1], "600 K": [0.0048, 0.048, 0.47, 4.2], "900 K": [0.0034, 0.034, 0.34, 3.2]}, "second": {"300 K": [0.0089, 0.088, 0.84, 5.2], "600 K": [0.0037, 0.037, 0.36, 2.9], "900 K": [0.0022, 0.022, 0.22, 2.0]}, "third": {"300 K": [0.0083, 0.082, 0.78, 5.0], "600 K": [0.0034, 0.034, 0.34, 2.7], "900 K": [0.002, 0.02, 0.2, 1.7]}}, "fermi_level_above_the_conduction_band_bottom_eV": {"300 K": [-0.14, -0.08, -0.02, 0.06], "600 K": [-0.36, -0.24, -0.12, 0.01], "900 K": [-0.61, -0.43, -0.25, -0.06]}, "conductivity_mass_in_electron_masses": {"300 K": [3.2, 3.3, 3.4, 5.2], "600 K": [7.1, 7.1, 7.3, 8.6], "900 K": [11, 11, 11, 12]}, "seebeck_mass_in_electron_masses": {"300 K": [3.6, 3.6, 3.7, 4.2], "600 K": [4.7, 4.7, 4.7, 4.9], "900 K": [4.8, 4.8, 4.8, 4.8]}, "highest_power_factor_over_relaxation_time_1e10_W_per_m_K2_s": {"300 K": 7.7, "600 K": 13, "900 K": 14}, "doping_at_that_power_factor_per_cm3": {"300 K": 4e+20, "600 K": 1e+21, "900 K": 1e+21}, "seebeck_coefficient_at_that_power_factor_microvolt_per_K": {"300 K": -159, "600 K": -201, "900 K": -247}, "gap_of_these_bands_eV": 3.81}, "ground_state": {"method": "r²SCAN", "program": "dft", "energy_above_hull_meV_per_atom": 51, "magnetic_order": "none"}, "notes_on_the_results": {"notes": ["The bands have a gap of 3.81 eV, against a gap of 3.81 eV without spin–orbit coupling.", "Within 0.3 eV of their bottom, the conduction bands have minima at a point near k = (0, 0.63, 0) (2 valleys), at a point near k = (0.05, 0.58, −0.21) (2 valleys, 0.13 eV higher), at the zone-boundary point k = (1, 0, −0.5) (one valley, 0.26 eV higher) and at the zone-boundary point k = (1, 0, 0) (one valley, 0.28 eV higher). Here k is in the reciprocal axes of the conventional cell. Valleys with a barrier of under 15 meV between them count as one.", "The highest power factor is sought among the dopings of 10¹⁷ to 10²¹ per cm³ that give the coefficient the carriers' own sign, and leave the Fermi level within 0.5 eV of the gap. At 600 and 900 K it is still rising at one of those limits.", "The remaining notes are on the crystal's structure and ground state.", "The crystal's relaxation moved far from the starting structure."]}, "run_times": {"this_property": ["r²SCAN+SOC single point with band energies, 2 runs (18 atoms, 36 k-points): 21 s (bands at 51 k-points) and 39 s (bands at 126 k-points) on 16 vCPUs (AMD EPYC).", "BoltzTraP2, band interpolation and Boltzmann transport (18 atoms, 19 bands, 141 irreducible k-points): 5 s on 4 vCPUs (Intel Xeon).", "BoltzTraP2, band interpolation and search for valleys (18 atoms, 19 bands, 141 irreducible k-points): 2 s on 4 vCPUs (Intel Xeon).", "Together these used 16 vCPU-minutes."]}}